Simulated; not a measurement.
{"formula": "PbUBr6", "space_group": "C2/c", "property": "magnetic ordering temperature, exchange couplings and magnons", "method": {"name": "r²SCAN+rVV10 fit to collinear orders' energies, with a classical Monte Carlo", "program": "The DFT code and UppASD 6.0.2", "known_error": "Our tests had too few crystals with such spins to give its error."}, "notes": ["These values belong to the calculated collinear order, which may well not be the real one, and another order would have others.", "The couplings are from the energies of collinear orders, with the relaxed crystal held. 15 runs were made, in cells of up to 32 atoms. The k-meshes have 16 to 45 points.", "The Curie–Weiss temperature is much rougher than an ordering temperature, and can have the wrong sign where couplings compete.", "With the same couplings, quantum spins S would have mean-field and Curie–Weiss temperatures (S + 1)/S times as large as these classical ones.", "The remaining notes are on the crystal's structure and ground state.", "A partly filled 5f shell has several states in r²SCAN, and a calculation can end in one that is up to 0.1 eV per atom above the lowest, with another gap and another ranking of the magnetic orders.", "The ground state's moments on uranium are the spins alone, without the orbital moments that spin–orbit coupling brings. The real moments on uranium, and their order, may be quite different, or they may vanish.", "r²SCAN puts the filled 5f levels of uranium too high and the empty ones too low, so the real gap may be much wider than r²SCAN's, as it was by 1.5 to 2 eV in our tests of three dioxides.", "The ground state's two gaps alone don't show whether spin–orbit coupling has inverted the bands.", "With spin–orbit coupling a gap in r²SCAN+rVV10 is usually too narrow, unless the bands are inverted, so it needn't be nearer the real one than the gap without.", "r²SCAN+rVV10 can choose the wrong magnetic order, or give one to a crystal that really has none."], "caution": "Some of these results are doubtful; see the notes after them.", "values": {"curie_temperature_K": null}, "structure": {"cell": {"a": 7.457, "b": 12.655, "c": 12.734, "beta": 101.06}, "sites": [["Pb", "4e", 0, 0.078, 0.25], ["U", "4e", 0, 0.416, 0.25], ["Br", "8f", 0.1116, 0.2622, 0.1216], ["Br", "8f", 0.1127, 0.4257, 0.6264], ["Br", "8f", 0.1473, 0.0853, 0.6208]], "relaxed_in": "r²SCAN+rVV10", "starting_structure": "a guess, made by putting other elements into another crystal's structure, and relaxing or resizing it with learned potentials"}, "ground_state": {"method": "r²SCAN+rVV10", "program": "dft", "energy_above_hull_meV_per_atom": 20, "magnetic_order": "ferromagnetic", "kind_of_order_is_decided_in_this_method": false}, "notes_on_the_results": {"notes": ["The fit is too poor for any of the figures below to be given as a value. Such a misfit comes from couplings of more than two spins, from orbitals that are filled differently in different orders, or from longer couplings than could be fitted.", "They are fitted to E = −Σ J e·e over pairs of unit vectors, so a positive J favours parallel spins. There are 6 couplings, out to 9.1 Å, which take in those of longer bonds. Of the couplings, 5 are too small to tell from none, and taken as none. The fit misses the energies by 4.8 meV per spin, where those energies span 17 meV per spin. The spins are U 2.0 μB, by the orders' net moments. Spin–orbit coupling is left out, and the functional describes the f moments of U badly, so what follows may be far from the truth.", "The chief couplings in meV, each with the first atom's number of such neighbours: U–U −1.21 (4 at 7.34 Å).", "All of one atom's couplings add up to: U −4.84 meV.", "Cooled in UppASD, the model ends in a spiral or canted state, 4.8 meV per spin below this order. In that state the U–U pairs at 7.34 Å that are parallel in this order have a mean cosine of −1.00. The gain is under twice what the fit misses its own energies by, so it doesn't show which state is really lower.", "In a classical Monte Carlo (UppASD) the cooled state orders at 8.1 K, against 19 K in mean field. That state isn't the collinear order that was calculated. In one direction its order has next to no stiffness, since its layers or chains are hardly coupled or since couplings cancel, and a lone layer or chain of such spins never quite orders. So the Monte Carlo's figure is only an estimate: the temperature at which the order spreads across the finite sample that was simulated, or across one of its layers. Whether and where the real crystal orders would depend on its anisotropy and on quantum fluctuations, which are left out. The Curie–Weiss temperature is −19 K for these classical spins.", "The remaining notes are on the crystal's structure and ground state.", "The magnetic order is undecided, since the lowest states are too close to rank with confidence.", "The magnetic order is in doubt, since the runs that ranked the orders may have filled the orbitals differently."]}, "run_times": {"this_property": ["r²SCAN+rVV10 single point, 15 runs (spin-polarised): from 22 s (16 atoms, 45 k-points) to 85 s (32 atoms, 24 k-points) on 16 vCPUs (Intel Xeon), summing to 13 min.", "UppASD, classical Heisenberg Monte Carlo temperature scan with the model's ground state (2 spins and 4 couplings per cell, supercells of some thousands of spins): 2.0 min on 16 vCPUs (AMD EPYC).", "Together these used 4.0 vCPU-hours."]}}